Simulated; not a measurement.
{"formula": "SrAg2PbCl6", "space_group": "R-3", "property": "effective masses", "method": {"name": "r²SCAN+rVV10 without spin–orbit coupling or phonons, as the bare bands' conductivity masses, averaged over each edge's carriers at 300 K", "program": "The DFT code and BoltzTraP2 26.3.1"}, "notes": ["A carrier's mass is the harmonic mean over directions.", "The distance to the next band is the least at one k-point, among the states within 0.1 eV of the edge.", "Spin–orbit coupling on its heavy atoms can change the masses markedly.", "Coordinates of k are in the reciprocal axes of the conventional cell.", "The remaining notes are on the crystal's structure and ground state.", "r²SCAN+rVV10 puts Cu's and Ag's filled d levels too high, so such a compound's gap is typically 1 to 2 eV too narrow, and can close.", "With spin–orbit coupling a gap in r²SCAN+rVV10 is usually too narrow, so it needn't be nearer the real one than the gap without."], "caution": "Some of these results are doubtful; see the notes after them.", "structure": {"cell": {"a": 6.968, "c": 20.257}, "sites": [["Ag", "6c", 0, 0, 0.3234], ["Sr", "3a", 0, 0, 0], ["Pb", "3b", 0, 0, 0.5], ["Cl", "18f", 0.0064, 0.3499, 0.0774]], "relaxed_in": "r²SCAN+rVV10", "starting_structure": "a calculated one from the Alexandria database"}, "values": {"electron_mass_mₑ": 0.79, "electron_masses_by_direction_mₑ": {"in the ab plane": 0.59, "along c": 2.5}, "electron_density_of_states_mass_mₑ": 0.99, "effective_density_of_conduction_states_at_300_K_per_cm3": 2.5e+19, "conduction_bottom_at": "zone-boundary point k = (0, 0, 1.5)", "distance_to_the_next_conduction_band_eV": 0.6, "hole_mass_mₑ": 4.5, "hole_masses_by_direction_mₑ": {"in the ab plane": 3.9, "along c": 6.3}, "hole_density_of_states_mass_mₑ": 10, "effective_density_of_valence_states_at_300_K_per_cm3": 8.1e+20, "valence_top_at": "near k = (0.59, −0.2, 0.3)", "distance_to_the_next_valence_band_eV": 0.1}, "ground_state": {"method": "r²SCAN+rVV10", "program": "dft", "energy_above_hull_meV_per_atom": 73, "magnetic_order": "none"}, "notes_on_the_results": {"notes": ["The remaining notes are on the crystal's structure and ground state.", "The crystal's relaxation began in space group P1 with 10 atoms in the primitive cell, and ended within 0.03 Å of the higher symmetry of space group R-3."], "on_the_method": {"known_error": "We have no test on bands as narrow as its holes', whose masses depend strongly on the functional, and whose real carriers often hop as small polarons."}}, "run_times": {"this_property": ["r²SCAN+rVV10 single point with band energies, 5 runs (10 atoms, 48 k-points): from 19 s (bands at 263 k-points) to 28 s (bands at 320 k-points) on 16 vCPUs (Intel Xeon), summing to 2.0 min.", "r²SCAN+rVV10 single point with band energies (10 atoms, 48 k-points, bands at 1 k-point): 13 s on 4 vCPUs (Intel Xeon).", "BoltzTraP2, band interpolation and Boltzmann transport (10 atoms, 6 bands, 626 irreducible k-points): 6 s on 4 vCPUs (AMD EPYC).", "Together these used 33 vCPU-minutes."]}}